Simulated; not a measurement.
{"formula": "CsK2B4PO10", "space_group": "P-1", "property": "band gap", "method": {"name": "HSE06, without phonons or spin–orbit coupling, but for the values that name the coupling", "program": "dft"}, "notes": ["HSE06's band edges were sought on its k-mesh, at points where the ground state's bands lie at or near their edges, and where its own levels pointed to a narrower gap. So a place that symmetry doesn't fix is usually taken from those bands, and is only rough.", "Coordinates of k are in the reciprocal axes of the conventional cell."], "values": {"band_gap_eV": 6.68, "gap_type": "indirect, but nearly direct", "valence_top_at": "near k = (0.26, 0.03, 0.55)", "conduction_bottom_at": "Γ", "least_direct_gap_eV": 6.7, "least_direct_gap_at": "Γ", "band_gap_with_spin_orbit_eV": 6.68}, "structure": {"cell": {"a": 6.63, "b": 6.62, "c": 13.255, "alpha": 86.63, "beta": 79.69, "gamma": 60.15}, "sites": [["Cs", "2i", 0.1834, 0.4397, 0.3463], ["K", "2i", 0.221, 0.8224, 0.5951], ["K", "2i", 0.2847, 0.2999, 0.0633], ["B", "2i", 0.1344, 0.814, 0.1429], ["B", "2i", 0.1715, 0.7884, 0.868], ["B", "2i", 0.288, 0.0869, 0.8072], ["B", "2i", 0.4294, 0.3616, 0.835], ["P", "2i", 0.4847, 0.2223, 0.6369], ["O", "2i", 0.0323, 0.251, 0.8285], ["O", "2i", 0.0675, 0.0429, 0.1183], ["O", "2i", 0.2184, 0.568, 0.8892], ["O", "2i", 0.2507, 0.9351, 0.3931], ["O", "2i", 0.3392, 0.8486, 0.8324], ["O", "2i", 0.362, 0.3517, 0.5487], ["O", "2i", 0.3654, 0.0784, 0.6905], ["O", "2i", 0.3626, 0.6475, 0.1375], ["O", "2i", 0.4193, 0.1525, 0.8586], ["O", "2i", 0.4277, 0.4113, 0.7212]], "relaxed_in": "r²SCAN", "starting_structure": "a calculated one from the Open Quantum Materials Database"}, "ground_state": {"method": "r²SCAN", "program": "dft", "energy_above_hull_meV_per_atom": 0, "band_gap_eV": 5.6, "magnetic_order": "none"}, "notes_on_the_results": {"notes": ["Spin–orbit coupling doesn't change the gap in r²SCAN on this structure, and so is taken not to change HSE06's."], "on_the_method": {"known_error": "In our tests on 19 crystals other than halides to which it gave over 6 eV, HSE06 missed the measured gap, mostly an edge of absorption, by 0.65 eV on average, and was usually too narrow."}}, "run_times": {"this_property": ["HSE06 single point with band energies (36 atoms, 12 k-points, bands at 7 k-points): 17 s on 16 vCPUs (AMD EPYC).", "r²SCAN+SOC single point with band energies (36 atoms, 24 k-points, with a search for the band edges over many further k-points): 17 s on 16 vCPUs (AMD EPYC).", "Together these used 9.1 vCPU-minutes.", "Of these, the runs added for a study of the band edges with spin–orbit coupling (methods run: r²SCAN+SOC) used 4.5 vCPU-minutes.", "A calculation may also rest on runs that weren't added for it."]}}